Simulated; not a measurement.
{"formula": "In5GaBi2", "space_group": "Pbam", "property": "electric field gradients and quadrupole couplings", "method": {"name": "r²SCAN+rVV10", "program": "dft", "known_error": "In our tests on 74 crystals, 83 quadrupole couplings of various elements lay typically 10% from the measured ones, and within 25% four times in five, though small ones can be far off."}, "notes": ["The gradients are for atoms at rest. Vzz is the tensor's principal value of largest size. A coupling is the size of eQVzz/h, for the isotope's tabulated quadrupole moment Q (Stone, IAEA, INDC(NDS)-0833, 2021, and for Bi arXiv:2503.19488). A site's number counts its element's sites in the structure's order. The gradients are calculated with harder PAW data than usual, which can change the gradients at elements other than Bi by about a tenth.", "Spin–orbit coupling is left out, which can move the gradients at and beside In and Bi. In our tests it moved some heavy elements' by next to nothing, and Bi's in Bi₂Se₃ by over half."], "caution": "Some of these results are doubtful; see the notes after them.", "values": {"sites": {"In1": {"Vzz_1e21_V_per_m2": -1.73, "asymmetry": 0.36, "isotope": "115In", "quadrupole_coupling_size_MHz": 32.4, "highest_NQR_line_MHz": 5.34}, "In2": {"Vzz_1e21_V_per_m2": -3.02, "asymmetry": 0.07, "isotope": "115In", "quadrupole_coupling_size_MHz": 56.4, "highest_NQR_line_MHz": 9.4}, "In3": {"Vzz_1e21_V_per_m2": 4.52, "asymmetry": 0.17, "isotope": "115In", "quadrupole_coupling_size_MHz": 84.4, "highest_NQR_line_MHz": 14.0}, "Ga": {"Vzz_1e21_V_per_m2": -2.06, "asymmetry": 0.76, "isotope": "69Ga", "quadrupole_coupling_size_MHz": 8.5, "highest_NQR_line_MHz": 4.65}, "Bi": {"Vzz_1e21_V_per_m2": 13.5, "asymmetry": 0.55, "Vzz_axis": "along c (towards a neighbouring Bi)", "isotope": "209Bi", "quadrupole_coupling_size_MHz": 138, "highest_NQR_line_MHz": 22.4}}}, "structure": {"cell": {"a": 8.739, "b": 14.333, "c": 3.401}, "sites": [["In", "2a", 0, 0, 0], ["In", "4g", 0.019, 0.2261, 0], ["In", "4h", 0.2039, 0.6252, 0.5], ["Ga", "2c", 0, 0.5, 0], ["Bi", "4h", 0.2263, 0.3832, 0.5]], "relaxed_in": "r²SCAN+rVV10", "starting_structure": "a calculated one from the Alexandria database"}, "ground_state": {"method": "r²SCAN+rVV10", "program": "dft", "energy_above_hull_meV_per_atom": 89, "magnetic_order": "none"}, "notes_on_the_results": {"notes": ["At Bi, a coarser mesh of k-points changes the gradient by 16%.", "By Löwdin's projections, Bi's p orbital along the axis of Vzz holds 0.95 electrons, and the two across it 1.00 each on average. These counts move charge from anions to cations, so they compare only between sites with like neighbours, and to about 0.03 electron. In our tests an imbalance of under 0.2 electron followed the gradient poorly.", "At In1, In2, In3 and Ga, a coarser mesh of k-points may change the gradient by up to a quarter, or by 0.04 × 10²¹ V/m² where it is small."]}, "run_times": {"this_property": ["r²SCAN+rVV10 single point with electric field gradients, 2 runs (16 atoms, 800 eV cutoff): 2.4 min (216 k-points) and 2.5 min (480 k-points) on 16 vCPUs (Intel Xeon).", "r²SCAN+rVV10 single point (16 atoms, 210 k-points): 36 s on 16 vCPUs (Intel Xeon).", "Together these used 89 vCPU-minutes."]}}